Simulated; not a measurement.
{"formula": "AgGaO2", "space_group": "Pna2_1", "property": "surface energy and band edges", "of": {"face": "(0 1 0)", "termination": "O, with AgGa at 0.32 Å beneath it as cut"}, "method": {"name": "r²SCAN on a slab, with HSE06 for the band edges that are marked so", "program": "dft", "known_error": "In our tests on ten faces, ionisation energies were on average 0.4 eV off in HSE06 and 0.8 in r²SCAN, and up to 1.1 and 1.7 too low (MgO), and seven faces' affinities 0.3 and 0.4 eV off on average, and up to 0.9 and 1.2; the surface energy is untested."}, "notes": ["The band edges are the crystal's own, and leave out the face's states in the gap.", "The cut breaks 6.6 Ag–O (2.34 Å) and 6.6 Ga–O (1.84 Å) bonds per nm², for the two new faces together.", "The slab is bare and stoichiometric. A learned potential (PET-OMat) chose its cut and starting positions, from which r²SCAN relaxed it, with its middle held. A reconstruction may have been missed.", "The remaining notes are on the crystal's structure and ground state.", "A real form can lie above another if it is made at high pressure or temperature. DFT can also misrank two forms, as r²SCAN puts rutile above anatase, and hcp Co above bcc.", "r²SCAN puts Cu's and Ag's filled d levels too high, so such a compound's gap is typically 0.8 to 1.5 eV too narrow, and can close."], "caution": "Some of these results are doubtful; see the notes after them.", "structure": {"cell": {"a": 5.531, "b": 7.161, "c": 5.504}, "sites": [["Ag", "4a", 0.0479, 0.1292, 0], ["Ga", "4a", 0.0624, 0.6243, 0.0035], ["O", "4a", 0.0395, 0.5814, 0.3327], ["O", "4a", 0.1173, 0.1669, 0.4267]], "relaxed_in": "r²SCAN", "starting_structure": "a measured one from the Crystallography Open Database", "slab": {"atoms": 48, "thickness_A": 21.5, "surface_cell": {"a": 5.5, "b": 5.53, "gamma": 90.0}}}, "values": {"surface_energy_J_per_m2": 1.21, "ionisation_energy_eV": 6.59, "electron_affinity_eV": 5.88, "ionisation_energy_hse06_eV": 7.46, "electron_affinity_hse06_eV": 5.6, "gap_at_face_eV": 0.61, "filled_surface_states_above_valence_top_eV": 0.1, "tensile_surface_stress_averaged_over_directions_N_per_m": -0.6, "outer_atoms_move_out_from_slab_middle_A": {"O": 0.23}}, "ground_state": {"method": "r²SCAN", "program": "dft", "energy_above_hull_meV_per_atom": 89, "magnetic_order": "none"}, "notes_on_the_results": {"notes": ["Relaxing moves Ag atoms by up to 1.1 Å, so the values are of a face that has rearranged, and may no longer end as it was cut.", "The remaining notes are on the crystal's structure and ground state.", "The crystal lies 89 meV per atom above another structure of this formula, one from the Materials Project in space group P6_3/mmc."]}, "run_times": {"this_property": ["The learned potential PET-OMat, first guess at the structure, which DFT may not use (16 atoms): 10 s on 4 vCPUs (AMD EPYC).", "The learned potential PET-OMat, screening and relaxations of candidate slabs, 3 runs (at most 128 atoms): from 2.1 min (1 face) to 14 min (13 faces) on 16 vCPUs (AMD EPYC), summing to 18 min.", "r²SCAN single point, 14 runs: from 16 s (48 atoms, 6 k-points, cell with vacuum) to 11 min (160 atoms, 30 k-points, cell with vacuum) on 16 vCPUs, summing to 30 min.", "r²SCAN single point, 5 runs: from 28 s (16 atoms, 180 k-points) to 41 s (32 atoms, 9 k-points, cell with vacuum) on 4 vCPUs (AMD EPYC), summing to 2.7 min.", "r²SCAN relaxation in a fixed cell, 6 runs (cell with vacuum): from 30 s (32 atoms, 16 k-points, 7 steps) to 90 s (80 atoms, 12 k-points, 6 steps) on 16 vCPUs (AMD EPYC), summing to 4.9 min.", "r²SCAN single point with band energies, 3 runs (cell with vacuum): from 70 s (48 atoms, 36 k-points, bands at 28 k-points) to 2.5 min (80 atoms, 24 k-points, bands at 22 k-points) on 16 vCPUs (AMD EPYC), summing to 5.1 min.", "r²SCAN single point with band energies, 2 runs (16 atoms, bands at 1 k-point): 14 s (64 k-points) and 18 s (96 k-points) on 4 vCPUs (AMD EPYC).", "HSE06 single point with band energies (16 atoms, 64 k-points, bands at 3 k-points): 52 s on 16 vCPUs (AMD EPYC).", "HSE06 single point, 3 runs (cell with vacuum): from 4.2 min (32 atoms, 9 k-points) to 13 min (48 atoms, 6 k-points) on 16 vCPUs (AMD EPYC), summing to 22 min.", "Together these used 22 vCPU-hours.", "These runs were for 4 cuts of its faces together."]}}